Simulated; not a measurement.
{"formula": "C10H8N2O4", "space_group": "C2/c", "property": "band gap", "method": {"name": "HSE06, without phonons or spin–orbit coupling, but for the values that name the coupling", "program": "dft", "known_error": ""}, "notes": ["HSE06's band edges were sought on its k-mesh, at points where the ground state's bands lie at or near their edges, and where its own levels pointed to a narrower gap. So a place that symmetry doesn't fix is usually taken from those bands, and is only rough.", "Coordinates of k are in the reciprocal axes of the conventional cell."], "values": {"band_gap_eV": 3.66, "gap_type": "indirect", "valence_top_at": "zone-boundary point k = (0.5, 0.5, −0.5)", "conduction_bottom_at": "near k = (0.63, 0, 0.3)", "least_direct_gap_eV": 3.7, "least_direct_gap_at": "zone-boundary point k = (0.5, 0.5, −0.5)", "band_gap_with_spin_orbit_eV": 3.66}, "structure": {"cell": {"a": 10.263, "b": 11.483, "c": 7.738, "beta": 107.88}, "sites": [["C", "4e", 0, 0.0754, 0.25], ["C", "4e", 0, 0.837, 0.25], ["C", "8f", 0.0775, 0.3917, 0.2904], ["C", "8f", 0.1018, 0.0155, 0.381], ["C", "8f", 0.1022, 0.1049, 0.8817], ["C", "8f", 0.1189, 0.2667, 0.2832], ["H", "8f", 0.1075, 0.4163, 0.4338], ["H", "8f", 0.1314, 0.4478, 0.2216], ["H", "8f", 0.1773, 0.0636, 0.4844], ["H", "8f", 0.1802, 0.153, 0.9827], ["O", "8f", 0.0576, 0.3398, 0.893], ["O", "8f", 0.2321, 0.2277, 0.3036], ["N", "4e", 0, 0.1982, 0.25], ["N", "4e", 0, 0.7106, 0.25]], "relaxed_in": "r²SCAN+rVV10", "starting_structure": "a measured one from the Crystallography Open Database"}, "ground_state": {"method": "r²SCAN+rVV10", "program": "dft", "energy_above_hull_meV_per_atom": 334, "band_gap_eV": 2.76, "magnetic_order": "none"}, "notes_on_the_results": {"notes": ["Spin–orbit coupling doesn't change the gap in r²SCAN on this structure, and so is taken not to change HSE06's."]}, "run_times": {"this_property": ["HSE06 single point with band energies (48 atoms, 3×3×3 k-mesh, bands at 10 k-points): 19 s on 16 vCPUs (AMD EPYC).", "r²SCAN single point, 2 runs (48 atoms): 3 s (3×3×3 k-mesh) and 18 s (96 k-points) on 16 vCPUs.", "r²SCAN single point with band energies, 3 runs (48 atoms, 3×3×3 k-mesh): from 12 s (bands at 27 k-points) to 20 s (bands at 70 k-points) on 16 vCPUs (Intel Xeon), summing to 52 s.", "r²SCAN+SOC single point with band energies (48 atoms, 3×3×3 k-mesh, with a search for the band edges over many further k-points): 37 s on 16 vCPUs (Intel Xeon).", "Together these used 34 vCPU-minutes.", "Of these, the runs added for a study of the band edges with spin–orbit coupling (methods run: r²SCAN, r²SCAN+SOC) used 29 vCPU-minutes.", "A calculation may also rest on runs that weren't added for it."]}}